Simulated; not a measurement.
{"formula": "Zn4Ga3", "space_group": "Immm", "property": "Bader charges", "method": {"name": "r²SCAN, with Bader's analysis of the density", "program": "our DFT code", "known_error": "In our tests on over 100 crystals, our DFT code's and VASP's mean charges of an element differed by 0.01 e in the median, and by about 0.3 e at most, in perchlorates, where our DFT code's match a calculation with all the electrons."}, "notes": ["A Bader charge is not an oxidation state: in a salt it's usually smaller, and in an alloy it also counts how the atoms share the space.", "Our own script averages the atoms' charges, and gives any maximum of the density on a bond between two like atoms of a non-metal or metalloid to those atoms.", "Electrons between the atoms, as in an electride, count as an atom's unless the density has a maximum there."], "structure": {"cell": {"a": 2.783, "b": 3.95, "c": 19.884}, "sites": [["Zn", "4i", 0, 0, 0.2839], ["Zn", "4i", 0, 0, 0.4273], ["Ga", "2a", 0, 0, 0], ["Ga", "4i", 0, 0, 0.145]], "relaxed_in": "r²SCAN", "starting_structure": "a calculated one from the Alexandria database"}, "values": {"mean_charges_e": {"Zn": 0.06, "Ga": -0.08}, "mean_basin_volumes_Å3": {"Zn": 14.7, "Ga": 16.8}}, "ground_state": {"method": "r²SCAN", "program": "our DFT code", "energy_above_hull_meV_per_atom": 90, "magnetic_order": "none"}, "run_times": {"this_property": ["Our DFT code, r²SCAN single point with Bader charges (7 atoms, 800 k-points): 26 s on 4 vCPUs (AMD EPYC)."]}}